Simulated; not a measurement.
{"formula": "Y2GeO5", "space_group": "C2/c", "property": "electric field gradients and quadrupole couplings", "method": {"name": "r²SCAN", "program": "dft", "known_error": "In our tests on 74 crystals, 83 quadrupole couplings of various elements lay typically 10% from the measured ones, and within 25% four times in five, though small ones can be far off."}, "notes": ["The gradients are for atoms at rest. Vzz is the tensor's principal value of largest size. A coupling is the size of eQVzz/h, for the isotope's tabulated quadrupole moment Q (Stone, IAEA, INDC(NDS)-0833, 2021). A site's number counts its element's sites in the structure's order.", "The remaining notes are on the crystal's structure and ground state.", "The gap in r²SCAN is typically 20 to 30% too narrow, by our tests."], "caution": "Some of these results are doubtful; see the notes after them.", "structure": {"cell": {"a": 14.876, "b": 6.838, "c": 10.467, "beta": 121.89}, "sites": [["Y", "8f", 0.0351, 0.2422, 0.4649], ["Y", "8f", 0.1376, 0.1278, 0.8371], ["Ge", "8f", 0.1848, 0.4056, 0.3084], ["O", "8f", 0.0168, 0.0973, 0.8972], ["O", "8f", 0.0842, 0.4953, 0.1341], ["O", "8f", 0.1167, 0.2029, 0.3232], ["O", "8f", 0.1965, 0.1542, 0.6757], ["O", "8f", 0.2043, 0.4258, 0.9458]], "relaxed_in": "r²SCAN", "starting_structure": "a measured one from the Crystallography Open Database"}, "values": {"sites": {"Y1": {"Vzz_1e21_V_per_m2": 8.28, "asymmetry": 0.4}, "Y2": {"Vzz_1e21_V_per_m2": 9.0, "asymmetry": 0.86}, "Ge": {"Vzz_1e21_V_per_m2": 4.12, "asymmetry": 0.8, "isotope": "73Ge", "quadrupole_coupling_size_MHz": 19.5, "highest_NQR_line_MHz": 3.08}, "O1": {"Vzz_1e21_V_per_m2": -1.19, "asymmetry": 0.95, "Vzz_axis": "at 16° to its shortest bond (to Y)", "isotope": "17O", "quadrupole_coupling_size_MHz": 0.738, "highest_NQR_line_MHz": 0.197}, "O2": {"Vzz_1e21_V_per_m2": 7.81, "asymmetry": 0.22, "Vzz_axis": "towards a neighbouring Ge", "isotope": "17O", "quadrupole_coupling_size_MHz": 4.84, "highest_NQR_line_MHz": 1.44}, "O3": {"Vzz_1e21_V_per_m2": 6.93, "asymmetry": 0.19, "Vzz_axis": "towards a neighbouring Ge", "isotope": "17O", "quadrupole_coupling_size_MHz": 4.29, "highest_NQR_line_MHz": 1.28}, "O4": {"Vzz_1e21_V_per_m2": 9.06, "asymmetry": 0.22, "Vzz_axis": "towards a neighbouring Ge", "isotope": "17O", "quadrupole_coupling_size_MHz": 5.61, "highest_NQR_line_MHz": 1.67}, "O5": {"Vzz_1e21_V_per_m2": 7.68, "asymmetry": 0.04, "Vzz_axis": "towards a neighbouring Ge", "isotope": "17O", "quadrupole_coupling_size_MHz": 4.76, "highest_NQR_line_MHz": 1.43}}}, "ground_state": {"method": "r²SCAN", "program": "dft", "energy_above_hull_meV_per_atom": 0, "magnetic_order": "none"}, "notes_on_the_results": {"notes": ["By Löwdin's projections, O2's p orbital along the axis of Vzz holds 1.55 electrons, and the two across it 1.76 each on average; O4's p orbital along the axis of Vzz holds 1.54 electrons, and the two across it 1.77 each on average; O5's p orbital along the axis of Vzz holds 1.56 electrons, and the two across it 1.75 each on average. These counts move charge from anions to cations, so they compare only between sites with like neighbours, and to about 0.03 electron. They can explain a change of tens of percent in a gradient, but no smaller one.", "Where the asymmetry is near 1, Vzz's sign and axis say little."]}, "run_times": {"this_property": ["r²SCAN single point with electric field gradients (32 atoms, 100 k-points): 20 s on 16 vCPUs (Intel Xeon).", "r²SCAN single point (32 atoms, 100 k-points): 31 s on 16 vCPUs (Intel Xeon).", "Together these used 14 vCPU-minutes."]}}